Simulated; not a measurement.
{"title": "The binding of Ti–C pairs in Ru", "host": {"structure": "hexagonal close-packed", "space_group": "P6_3/mmc (194)", "sites_in_the_supercell": 96, "its_shortest_side_Å": 10.8}, "method": "Plane-wave PAW DFT in VASP 6.6.1, at 0 K and with no zero-point energy, in one periodic supercell of the ideal crystal. The learned potential PET-MAD proposed starts, and r²SCAN relaxed them. PBEsol and RPBE are single points on those structures, scaled to each one's own volume, and might themselves prefer others. All three share r²SCAN's corrections for a denser k-mesh and for elastic images. Relaxations were at a fixed lattice, at 420 eV on a 3×3×2 shifted mesh. The pairs' began shaken, and any symmetry that they nearly ended with was then made exact. The guests' values are from final single points at 500 eV, on a 4×4×4 shifted mesh, with Gaussian smearing of 0.2 eV extrapolated to none. The denser mesh is 6×6×6 shifted, with r²SCAN's density held, so VASP warns of its stress and forces, which aren't used. The ratios of the host's axes are r²SCAN's in our DFT code, another code. The potential relaxed 35 placings of the pair, and r²SCAN 3 of those: the nearest few, and the potential's lowest. So a lower form, or a bound one further apart, can have been missed. Sites are compared without the correction for images, with a replaced atom going to the bulk. Alone, Ti was first relaxed without spin, and then given a starting moment in the final point. No lone moment over 0.15 μB lasted, and the pairs ran without spin. A run with spin began with a few cycles of PBEsol+U, which aren't meant to converge, so that its moments started full. No value has a U.", "definitions": "A binding energy is the total energy of the two lone guests' cells, less that of the pair's cell and the perfect one, so it's positive where they attract. It's corrected for each cell's elastic energy with its periodic images, by point dipoles in an anisotropic continuum, from r²SCAN's stresses and stiffness in all three methods. Each guest is on the site that r²SCAN found lowest for it alone, of those listed as tried, and may shift in a pair. Only the lowest place of each sort is given, and another, such as a second kind of void, can lie within 0.03 eV. The host lacks only the atoms that the guests replace. No further vacancy, antisite or third guest takes part, and nothing precipitates, though any of those may lie far lower. Spins are collinear, with no spin–orbit coupling. A relaxation volume is that by which the free crystal would swell, and a moment is that in the atom's own sphere. A guest's neighbours are the host's atoms up to 0.35 Å beyond its nearest. A lone guest's offset of under 0.1 Å from its site may only be left from a shaken start.", "lab_check": "Pairs of a substitutional and an interstitial guest missed our mark against measurements. For O with Ti, V and Ta in Nb, r²SCAN binds too weakly by 0.19, 0.14 and 0.24 eV (27, 25 and 80%), so its mean error is 37% of their mean binding, where the mark was 30%. The signs and the order are right. Those measurements (Lauf and Altstetter, Acta Metall. 27, 1979) rest on a model of trapping in alloys of a few per cent. No other host, and no interstitial but O, was checked.", "known_errors": "The cell's size is probably the largest error. Going from 108 to 256 atoms moved r²SCAN's binding energy of the closest pair by 0.004 eV (2%) for Al–Al in Cu and 0.005 (10%) for Cu–Cu in Al, but by 0.08 (48%) for Ti–O in Al, whose greatest fell by 0.06 (60%). So one of under about 0.1 eV may be the cell's, even where the methods agree. Relaxing at the coarser settings can leave 0.02 eV, which is 20% of a weak binding of 0.1 eV. In five cases, denser meshes moved r²SCAN's by up to 0.024 eV (at most 14% of a case's largest), and the other two methods', with the shared correction, by up to 0.04 (at most 42%). In two, a higher cutoff with harder datasets moved them by up to 0.008 eV (5%). Those tests moved a lone guest's relaxation volume by up to 1.3 Å³ (20%). A harder search with the same potential, from another seed, found no lower pair in 6 of 6 cases. All these tests were in Al or Cu, but for one of the self-consistent mesh in Mo. Halving the smearing moves a binding energy by 0.005 eV on average (5% of a weak one), and by up to 0.025. No second code has repeated these values.", "host's_volume_per_atom_Å³": {"r²SCAN": 13.56, "PBEsol": 13.33, "RPBE": 13.97}, "lone_guests_in_r²SCAN": {"Ti": {"site": "in place of Ru", "neighbours_Å": "6 Ru at 2.66, 6 Ru at 2.73", "off_its_site_Å": 0.0, "Bader_charge": 1.43, "moment_μB": 0.0, "relaxation_volume_Å³": 1.8, "principal_elastic_dipoles_eV": [3.2, 3.2, 5.5]}, "C": {"site": "between the sites", "other_sites_tried_eV_above_it": {"off-centre in a vacancy of Ru": 1.87}, "neighbours_Å": "6 Ru at 2.00", "Bader_charge": -0.84, "relaxation_volume_Å³": 8.0, "principal_elastic_dipoles_eV": [16.3, 16.3, 17.9]}}, "pairs": [{"distance_Å": 2.07, "binding_energy_eV": {"r²SCAN": 0.497, "PBEsol": 0.488, "RPBE": 0.437}, "of_which_the_corrections_eV": {"for_images": 0.008, "to_the_densest_mesh": -0.047}, "r²SCAN": {"shared_neighbours": 4, "change_in_relaxation_volume_Å³": -0.6, "host's_largest_move_Å": 0.12, "Ti": {"neighbours_Å": "1 Ru at 2.55, 2 Ru at 2.64, 2 Ru at 2.65, 1 Ru at 2.68, 2 Ru at 2.75, 2 Ru at 2.81, 2 Ru at 2.89", "off_its_site_Å": 0.14, "Bader_charge": 1.46}, "C": {"neighbours_Å": "1 Ru at 1.97, 2 Ru at 1.99, 2 Ru at 2.00", "Bader_charge": -0.96}}}, {"distance_Å": 3.34, "binding_energy_eV": {"r²SCAN": 0.164, "PBEsol": 0.165, "RPBE": 0.145}, "of_which_the_corrections_eV": {"for_images": 0.011, "to_the_densest_mesh": -0.042}, "r²SCAN": {"shared_neighbours": 3, "change_in_relaxation_volume_Å³": -0.2, "host's_largest_move_Å": 0.11, "Ti": {"neighbours_Å": "2 Ru at 2.64, 1 Ru at 2.65, 2 Ru at 2.67, 1 Ru at 2.68, 2 Ru at 2.70, 4 Ru at 2.74", "off_its_site_Å": 0.04, "Bader_charge": 1.43}, "C": {"neighbours_Å": "1 Ru at 1.99, 5 Ru at 2.00", "Bader_charge": -0.84}}}, {"distance_Å": 4.52, "binding_energy_eV": {"r²SCAN": 0.05, "PBEsol": 0.056, "RPBE": 0.042}, "of_which_the_corrections_eV": {"for_images": 0.011, "to_the_densest_mesh": -0.036}, "r²SCAN": {"shared_neighbours": 1, "change_in_relaxation_volume_Å³": -0.2, "host's_largest_move_Å": 0.12, "Ti": {"neighbours_Å": "1 Ru at 2.59, 2 Ru at 2.63, 1 Ru at 2.65, 2 Ru at 2.69, 2 Ru at 2.71, 2 Ru at 2.73, 2 Ru at 2.74", "off_its_site_Å": 0.04, "Bader_charge": 1.42}, "C": {"neighbours_Å": "3 Ru at 1.99, 1 Ru at 2.00, 2 Ru at 2.01", "Bader_charge": -0.83}}}], "greatest_binding_energy_of_these_eV": {"r²SCAN": 0.497, "PBEsol": 0.488, "RPBE": 0.437}, "the_methods'_agreement": {"the_closest_form": "attracts in r²SCAN, PBEsol and RPBE", "each_method's_lowest_form": "attracts in r²SCAN, PBEsol and RPBE", "methods_that_prefer_another_form_than_r²SCAN's_by_over_0.02_eV": "none"}, "pairing_constant": {"about": "The number of pairs over the product of the lone guests' numbers, all three counted per host atom, in a dilute solution at equilibrium. It's summed over the listed forms that bind, each by its number of orientations, and has no vibrational or magnetic entropy, so it's good only to an order of magnitude at best. It's less sure where a lone guest rattles on its site, as F does in Cu, whose 24 orientations could as well count as one. The guests may not move fast enough to reach it.", "log10_at_100_°C": {"r²SCAN": 7.5, "PBEsol": 7.4, "RPBE": 6.7}, "log10_at_400_°C": {"r²SCAN": 4.5, "PBEsol": 4.4, "RPBE": 4.1}}, "atoms_near_r²SCAN's_lowest_pair_Å": "Ti 0.00 0.00 0.00; C 0.00 -1.70 -1.19; Ru 0.00 -3.35 -2.26; Ru 1.45 -0.85 -2.26; Ru -1.45 -0.85 -2.26; Ru 1.44 -2.50 -0.05; Ru -1.44 -2.50 -0.05; Ru 0.00 1.48 2.08; Ru 1.37 -0.89 2.07; Ru -1.37 -0.89 2.07; Ru -1.38 2.26 -0.08; Ru 1.38 2.26 -0.08; Ru 0.00 1.48 -2.24; Ru 2.75 -0.09 -0.07; Ru -2.75 -0.09 -0.07; Ru 2.74 -3.26 -2.24; Ru -2.74 -3.26 -2.24; Ru 0.00 -4.83 -0.06", "doubts": ["Some of these results are doubtful; see the notes after them."], "notes_on_the_results": {"doubts": ["At 4.52 Å, the correction to the densest mesh is over half the size of r²SCAN's binding energy, and a denser one could change it again. The methods share that correction, so their agreement doesn't test it."]}, "run_times": ["a reference's energy against its size, by r²SCAN in VASP (2 atoms): 155 s on 32 vCPUs (AMD EPYC).", "a reference's energy against its size, by PBEsol in VASP (2 atoms): 89 s on 32 vCPUs (AMD EPYC).", "a reference's energy against its size, by RPBE in VASP (2 atoms): 108 s on 32 vCPUs (AMD EPYC).", "a relaxation by r²SCAN at the quick settings, in VASP, 10 runs (96 to 97 atoms): 1,445 to 8,037 s each on 32 vCPUs (AMD EPYC, Intel Xeon).", "the strained host, for its stiffness, by r²SCAN in VASP, 6 runs (2 atoms): 556 to 1,048 s each on 32 vCPUs (AMD EPYC).", "tests of the perfect cell for a distortion and a moment, by r²SCAN in VASP (96 atoms): 9,716 s on 32 vCPUs (AMD EPYC).", "a single point by r²SCAN at the final settings, and on a denser mesh with its density held, in VASP, 7 runs (96 to 97 atoms): 3,997 to 12,187 s each on 32 vCPUs (AMD EPYC, Intel Xeon).", "a search with the learned potential PET-MAD, 6 runs: 32 to 125 s each on 8 vCPUs (AMD EPYC, Intel Xeon).", "a single point by PBEsol at the final settings, in VASP, 6 runs (96 to 97 atoms): 826 to 2,785 s each on 32 vCPUs (AMD EPYC).", "a single point by RPBE at the final settings, in VASP, 6 runs (96 to 97 atoms): 623 to 3,343 s each on 32 vCPUs (AMD EPYC, Intel Xeon)."]}